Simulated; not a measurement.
{"formula": "CuP2", "space_group": "P2_1/c", "property": "band gap", "method": {"name": "HSE06, without phonons or spin–orbit coupling, but for the values that name the coupling", "program": "dft", "known_error": "In our tests on 80 compounds of Cu or Ag, HSE06 missed the measured gap by 0.35 eV on average, and was usually too narrow."}, "notes": ["HSE06's band edges were sought on its k-mesh, at points where the ground state's bands lie at or near their edges, and where its own levels pointed to a narrower gap. So a place that symmetry doesn't fix is usually taken from those bands, and is only rough.", "Coordinates of k are in the reciprocal axes of the conventional cell."], "structure": {"cell": {"a": 5.769, "b": 4.792, "c": 7.507, "beta": 112.52}, "sites": [["Cu", "4e", 0.1459, 0.0399, 0.42], ["P", "4e", 0.2448, 0.7202, 0.6996], ["P", "4e", 0.4072, 0.1164, 0.0807]], "relaxed_in": "r²SCAN", "starting_structure": "a measured one from the Crystallography Open Database"}, "values": {"band_gap_eV": 1.53, "gap_type": "indirect", "valence_top_at": "near k = (0, 0.36, 0)", "conduction_bottom_at": "near k = (0.07, 0, 0.19)", "least_direct_gap_eV": 1.56, "least_direct_gap_at": "near k = (0, 0, 0.19)", "band_gap_with_spin_orbit_eV": 1.53}, "measured": ["The measured band gap is 1.55 eV, at room temperature, by optical absorption, on a single crystal, taken here to be of the form with space group P2_1/c (Wold, Report AD-A067595, 1979).", "A measured gap includes the effects of vibrations and of spin–orbit coupling, which usually narrow it, and an optical one is lower again by the exciton's binding. Where the gap is indirect, a value that isn't said to be direct or indirect may be the lowest direct gap.", "Measured: band gap 1.51 eV (optical absorption edge at room temperature)."], "ground_state": {"method": "r²SCAN", "program": "dft", "energy_above_hull_meV_per_atom": 0, "band_gap_eV": 1.0, "magnetic_order": "none"}, "notes_on_the_results": {"notes": ["Spin–orbit coupling doesn't change the gap in r²SCAN on this structure, and so is taken not to change HSE06's."]}, "run_times": {"this_property": ["HSE06 single point with band energies (12 atoms, 80 k-points, bands at 9 k-points): 4.5 min on 16 vCPUs (Intel Xeon).", "r²SCAN+SOC single point with band energies (12 atoms, 48 k-points, with a search for the band edges): 5.8 min on 16 vCPUs (Intel Xeon).", "Together these used 2.8 vCPU-hours.", "Of these, the runs added for a study of the band edges with spin–orbit coupling used 94 vCPU-minutes."]}}